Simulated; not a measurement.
{"formula": "La12AlGe5", "space_group": "Immm", "property": "Bader charges", "method": {"name": "r²SCAN, with Bader's analysis of the density", "program": "our DFT code", "known_error": "In our tests on over 100 crystals, our DFT code's and VASP's mean charges of an element differed by 0.01 e in the median, and by about 0.3 e at most, in perchlorates, where our DFT code's match a calculation with all the electrons."}, "notes": ["Sites are numbered by element in the order of the structure's list, and are given only where an element's atoms differ by 0.05 e or more.", "A Bader charge is not an oxidation state: in a salt it's usually smaller, and in an alloy it also counts how the atoms share the space.", "Our own script averages the atoms' charges, and gives any maximum of the density on a bond between two like atoms of a non-metal or metalloid to those atoms.", "Electrons between the atoms, as in an electride, count as an atom's unless the density has a maximum there."], "caution": "The crystal's structure or ground state is in some doubt; see the notes after the results.", "structure": {"cell": {"a": 9.982, "b": 10.443, "c": 10.658}, "sites": [["La", "8l", 0, 0.1967, 0.2507], ["La", "8m", 0.2871, 0, 0.1738], ["La", "8n", 0.2345, 0.3236, 0], ["Al", "2a", 0, 0, 0], ["Ge", "2c", 0.5, 0.5, 0], ["Ge", "4h", 0, 0.37, 0.5], ["Ge", "4j", 0.5, 0, 0.383]], "relaxed_in": "r²SCAN", "starting_structure": "a calculated one from the Alexandria database"}, "values": {"mean_charges_e": {"La": 0.85, "Al": -2.04, "Ge": -1.62}, "charges_of_unlike_sites_e": {"La1": 0.69, "La2": 0.93, "La3": 0.92, "Ge1": -1.94, "Ge2": -1.53, "Ge3": -1.55}, "mean_basin_volumes_Å3": {"La": 29.9, "Al": 41.6, "Ge": 31.1}}, "ground_state": {"method": "r²SCAN", "program": "our DFT code", "energy_above_hull_meV_per_atom": 84, "magnetic_order": "ferromagnetic", "kind_of_order_is_decided_in_this_method": false}, "notes_on_the_results": {"notes": ["The remaining notes are on the crystal's structure and ground state.", "The magnetic order is undecided, since a rougher run with opposed spins, which are slight within the atomic spheres, ended near or below parallel spins and wasn't followed up. DFT often gives a metal weak moments that the real one lacks, so this one's may not be real."]}, "run_times": {"this_property": ["Our DFT code, r²SCAN single point with Bader charges (18 atoms, 192 k-points, spin-polarised): 69 s on 16 vCPUs (AMD EPYC)."]}}